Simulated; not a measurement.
{"formula": "AgGaTe2", "space_group": "I-42d", "property": "point defect", "of": {"defect": "F on Te's site"}, "method": {"name": "r²SCAN+rVV10 supercell at one k-point, searched from several starting structures in PBEsol, corrected for its size, and set against HSE06's band edges, with the energies of the states that are stable or nearly so from a larger supercell of 96 atoms", "program": "VASP 6.6.1, with our DFT code for the band edges and the permittivity, and pydefect 0.10.1 for the correction", "known_error": "Twenty donors' levels were 0.15 eV from measured ones on average, but the seven deeper than 0.1 eV were 0.4 off and the worst 1.4; formation energies were 0.5 eV off for Schottky and Frenkel pairs, nearly all in halides, and a like calculation of neutral oxygen vacancies was 0.8 eV off; those tests had no larger supercell."}, "notes": ["Charges from +1 to −1 were calculated, in a supercell of 48 atoms whose images lie 11.7 Å apart. There, at one mean-value k-point, away from Γ, VASP relaxed twelve defect structures with PBEsol, and then, with r²SCAN+rVV10, the best at each charge that the defect held. A relaxation stops, often at its first step in the second functional, once it is predicted to gain under 4 meV more in the first or 8 meV in the second, and that gain is counted. One that runs out of steps may have up to 50 meV left. The size correction (after Kumagai and Oba) uses a static permittivity of 11.9 to 12.3 by axis.", "F₂ is taken as no richer than at 1000 K and 1 bar, and all else is at 0 K.", "Only the nearest neighbours are listed, so longer bonds may be left out.", "The remaining notes are on the crystal's structure and ground state.", "r²SCAN+rVV10 puts Cu's and Ag's filled d levels too high, so such a compound's gap is typically 0.6 to 1.1 eV too narrow, and can close.", "With spin–orbit coupling a gap in r²SCAN+rVV10 is usually too narrow, so it needn't be nearer the real one than the gap without."], "caution": "The crystal's structure or ground state is in some doubt; see the notes after the results.", "structure": {"cell": {"a": 6.327, "c": 12.049}, "sites": [["Ag", "4a", 0, 0, 0], ["Ga", "4b", 0, 0, 0.5], ["Te", "8d", 0.2685, 0.25, 0.125]], "relaxed_in": "r²SCAN+rVV10", "starting_structure": "a measured one from the Crystallography Open Database"}, "values": {"host_band_gap_eV": 1.24, "stable_charges": [1, -1], "transition_levels": [{"charges": "+1/-1", "above_valence_band_eV": 0.6, "below_conduction_band_eV": 0.65}], "formation_energy_with_fermi_level_at_valence_band_top_eV": {"+1": 1.44, "0": 2.28, "-1": 2.63}, "formation_energy_with_fermi_level_in_mid_gap_eV": 2.01, "growth_for_these_energies": {"favours_the_defect": "most", "chemical_potentials_from_elements_at_0_K_eV": {"F": -3.77, "Te": -0.37}, "in_equilibrium_with": ["elemental Ag", "solid GaF₃ from the Materials Project", "solid GaTe from the Materials Project"]}, "capture_of_a_carrier": {"charge_before": 0, "captures": "hole", "zero_phonon_line_eV": 0.84, "relaxation_energy_eV": 0.56, "mean_phonon_energy_meV": 14, "huang_rhys_factor": 39.3, "classical_barrier_to_nonradiative_capture_eV": 0.04, "emission_peak_if_radiative_eV": null, "emission_width_at_300_K_eV": null}}, "ground_state": {"method": "r²SCAN+rVV10", "program": "our DFT code", "energy_above_hull_meV_per_atom": 0, "magnetic_order": "none"}, "notes_on_the_results": {"notes": ["Aligned by the mean electrostatic potential, HSE06's valence-band top lies 0.27 eV below r²SCAN+rVV10's, and its conduction-band bottom 0.22 eV above r²SCAN+rVV10's, whose gap is 0.76 eV with the supercell's settings. These values leave out spin–orbit coupling, which narrows the ground state's gap by 0.18 eV. Unless it is said below, a deep level stays put while those edges move, so its depth changes by that edge's shift.", "With r²SCAN+rVV10, VASP also relaxed the states that are stable or nearly so in a larger supercell, of 96 atoms whose images lie 14.7 Å apart, and corrected them likewise. That changed their energies by +0.02 eV at +1, +0.01 eV at 0 and +0.09 eV at −1. The results include those changes, while the structures, the relaxation that follows a capture and any other state's energy are the first cell's. Counting from the valence-band top, the first cell alone gave (+1/−1) at 0.56 eV.", "The level (+1/−1) takes more than one electron at once (negative U), and there the charge 0 lies 0.24 eV higher.", "At a charge of +1, it has 2 Ga at 2.02 Å, where Te had 2 Ga at 2.63 Å and 2 Ag at 2.77 Å (of which 2 Ag are now 4.14 to 4.20 Å away), and lies 1.1 Å off the site. At a charge of −1, it has 2 Ga at 1.89 to 2.17 Å, where Te had 2 Ga at 2.63 Å and 2 Ag at 2.77 Å (of which 2 Ag are now 3.68 to 3.75 Å away), and lies 1.0 Å off the site, and one Ga atom has moved 1.8 Å towards the defect's site.", "At a charge of 0 the defect can capture a hole from the valence-band top, which frees 0.84 eV. The atoms then move, by 9.9 amu^½ Å in mass-weighted distance, and give 0.56 eV to phonons, so the emission peaks at 0.28 eV. Of that relaxation, 0.02 eV is the correction for the cell's size, mostly for the ions' polarisation beyond it. The motion and its forces are only those within the cell. By the forces that set off that motion, the phonons' mean energy is 14 meV, and so the Huang–Rhys factor is 39. That makes the band 0.21 eV wide at half its height in the cold, and 0.40 eV at 300 K. The two states' parabolas cross 0.04 eV up, which is the classical barrier to capture without light. Any error in HSE06's gap passes into these energies. This capture is at the level (+1/0), 0.84 eV above the valence-band top and 0.40 eV below the conduction-band bottom. That isn't among the levels above, since the state at a charge of 0 misses being stable by 0.24 eV where it comes nearest. In that state, with one unpaired electron and 51% of the atoms' spin on one Ga and one Te, it has 2 Ga at 1.89 to 2.19 Å, where Te had 2 Ga at 2.63 Å and 2 Ag at 2.77 Å (of which 2 Ag are now 3.72 to 3.87 Å away), and lies 1.0 Å off the site. Stiff modes rule the phonons' mean energy, so the Huang–Rhys factor is a lower bound. By these energies so much of what the capture frees goes to phonons that it would hardly give light, so its peak and width are only for information. In our tests in GaN, this method's emission peaks were 0.15 to 0.9 eV too low.", "The remaining notes are on the crystal's structure and ground state.", "Learned potentials relaxed some other structures of this formula and put them higher, and DFT didn't calculate them, so one may still be lower."]}, "run_times": {"this_property": ["Our DFT code, r²SCAN single point, 2 runs (8 atoms): 6 s (36 k-points) and 11 s (147 k-points) on 4 vCPUs (AMD EPYC).", "Our DFT code, r²SCAN single point with band energies, 3 runs (8 atoms): from 11 s (5×5×5 k-mesh, bands at 3 k-points) to 21 s (5×5×5 k-mesh, bands at 61 k-points) on 4 vCPUs, summing to 43 s.", "Our DFT code, HSE06 single point with band energies (8 atoms, 75 k-points, bands at 1 k-point): 46 s on 16 vCPUs (Intel Xeon 6975P-C).", "Our DFT code, HSE06 single point (8 atoms, 75 k-points): 53 s on 16 vCPUs (Intel Xeon).", "Our DFT code, r²SCAN DFPT Γ-point phonons, permittivity and Born charges with their ground state (8 atoms, 147 k-points, further k-points of its own for the field's response): 2.3 min on 16 vCPUs (AMD EPYC).", "pydefect, finite-size charge corrections, 14 runs: 2 to 3 s each on 4 vCPUs, summing to 33 s.", "Its runs, timed or not, include those on the perfect crystal, and any on an element, but not those behind its hull of competing phases."]}}